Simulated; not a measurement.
{"formula": "NbCrAl", "space_group": "Amm2", "property": "altermagnetism and spin splitting", "method": {"name": "r²SCAN", "program": "dft", "known_error": "Its classing of a given order agreed with a second analysis for all 137 antiferromagnets in our tests, so it is as sure as the calculated order and structure."}, "notes": ["The remaining notes are on the crystal's structure and ground state.", "r²SCAN puts the magnetic metals Cr, Fe and Co too low in energy beside many of their compounds, so one that has been made can seem unstable, most of all where that element is among its competing phases.", "r²SCAN can give a metal moments that are too large, or that the real one lacks, and can choose the wrong order.", "r²SCAN's large moments on Cr made several metals' volumes over 5% too large in our tests."], "caution": "The crystal's structure or ground state is in some doubt; see the notes after the results.", "structure": {"cell": {"a": 8.344, "b": 5.044, "c": 8.675}, "sites": [["Nb", "4c", 0.1847, 0, 0], ["Nb", "4c", 0.3037, 0, 0.3326], ["Cr", "2a", 0, 0, 0.5025], ["Cr", "2b", 0.5, 0, 0.8346], ["Cr", "4d", 0, 0.2304, 0.2556], ["Al", "4c", 0.2441, 0, 0.6718], ["Al", "4e", 0.5, 0.2442, 0.08]], "relaxed_in": "r²SCAN", "starting_structure": "a calculated one from the Materials Project"}, "values": {"is_altermagnet": false, "largest_spin_moment_within_a_sphere_μB": 2.7}, "ground_state": {"method": "r²SCAN", "program": "dft", "energy_above_hull_meV_per_atom": 110, "magnetic_order": "antiferromagnetic"}, "notes_on_the_results": {"notes": ["In the calculated order, spins are opposed in all of the Cr3–Cr3 pairs at 2.32 Å and in half of the Cr1–Cr3 pairs at 2.44 Å. An element's sites are numbered as they come in the structure. The real crystal's pattern can be another.", "It isn't an altermagnet, since a translation takes one spin's atoms to the other's, which makes the two spins' bands the same at every k-point. None of the orders that were searched is one.", "The remaining notes are on the crystal's structure and ground state.", "In its magnetic order, a distortion strains the crystal by up to 0.4% and shifts atoms by up to 0.03 Å, which is averaged out in the structure that is given."]}}